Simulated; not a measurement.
{"formula": "W2O3(PO4)2", "space_group": "Pnnm", "property": "relaxed structure and formation energy", "method": {"name": "r²SCAN", "program": "dft", "known_error": "On oxides and halides in our tests, it missed measured formation enthalpies by 0.07 eV per atom and volumes by 1% on average. Its competing phases and elements may have used any of our builds. Put on one zero, their energies agreed within 0.13 meV per atom in nine of ten, but about one magnetic run in fifty ended in another state."}, "notes": ["A learned potential took the relaxation's first steps, and DFT finished it. No distortion of lower symmetry was looked for, except any that an order of spins or orbitals brings, so the crystal may be unstable against one.", "The values with spin–orbit coupling rest on a further run, with no atom moved. All the others leave it out.", "The hull is built from a list of measured and predicted phases of these elements, in the same method. Most of those were relaxed by a learned potential and then loosely by DFT, which in a few left the potential's cell as it was.", "In our tests the cohesive energies of 22 transition metals missed by 0.4 eV per atom on average, and a compound carries its elements' errors in proportion.", "A label such as O1 counts that element's sites, in the structure's order.", "The formation energy is relative to bcc W, black P (measured enthalpies usually start from red P or else from white P, which lies higher) and O₂ molecules.", "The gap in r²SCAN is typically 20 to 30% too narrow, by our tests."], "values": {"formation_energy_eV_per_atom": -2.298, "energy_above_hull_meV_per_atom": 14, "cohesive_energy_eV_per_atom": 5.9, "band_gap_eV": 2.81, "gap_is_direct": false, "least_direct_gap_eV": 2.86, "density_g_per_cm3": 5.3, "volume_Å3_per_atom": 12.66, "magnetic_order": "none", "formation_energy_with_spin_orbit_eV_per_atom": -2.289, "band_gap_with_spin_orbit_eV": 2.78, "least_direct_gap_with_spin_orbit_eV": 2.84, "dimensions_of_bonding": 3, "is_polar": false, "nearest_neighbours_Å": {"P–O": 1.5, "W–O": 1.69}, "neighbours": {"W": "6 O at 1.69 to 2.13 Å [WO₆ octahedron, uneven bonds, angles 81 to 99°]", "P": "4 O (1 at 1.50 and 3 at 1.55 Å)", "O1": "2 W at 1.87 Å (180° apart)", "O2": "1 W at 1.69 Å", "O3, O4 and O5": "1 P at 1.50 to 1.55 Å and 1 W at 1.96 to 2.13 Å (P–O–W 139 to 163°)"}, "shortest_distances_of_other_pairs_Å": {"W–W": 3.74}, "lowest_mixture_of_other_formulas": [{"formula": "WO(P2O7)", "space_group": "C2/m", "share_of_atoms": 0.733, "formation_energy_eV_per_atom": -2.263, "structure_is_from": "the Materials Project"}, {"formula": "WO3", "space_group": "Pbcn", "share_of_atoms": 0.267, "formation_energy_eV_per_atom": -2.313, "structure_is_from": "the Materials Project"}], "energy_above_that_mixture_meV_per_atom": -22}, "structure": {"cell": {"a": 7.652, "b": 7.824, "c": 6.345}, "sites": [["W", "4g", 0.1821, 0.1598, 0], ["P", "4g", 0.3846, 0.7459, 0], ["O", "2a", 0, 0, 0], ["O", "4g", 0.061, 0.3398, 0], ["O", "4g", 0.3314, 0.9299, 0], ["O", "4g", 0.4136, 0.2708, 0], ["O", "8h", 0.1877, 0.1468, 0.3079]], "relaxed_in": "r²SCAN", "before_relaxation": {"source": "a calculated one from the Materials Project", "space_group": "Pnnm", "cell": {"a": 7.655, "b": 7.8, "c": 6.349}, "sites": [["W", "4g", 0.1834, 0.1599, 0], ["P", "4g", 0.3839, 0.7453, 0], ["O", "2a", 0, 0, 0], ["O", "4g", 0.0617, 0.3418, 0], ["O", "4g", 0.3319, 0.9299, 0], ["O", "4g", 0.4151, 0.2722, 0], ["O", "8h", 0.1887, 0.1469, 0.3085]]}}, "notes_on_the_results": {"notes": ["Through its 6 O, W shares corners with 1 W (W–O–W 180°) and 4 P. Through its 4 O, P shares corners with 4 W.", "The crystal lies 14 meV per atom above another structure of this formula, one from the Materials Project in space group Pnma. That structure has a formation energy of −2.312 eV per atom and 13.2 Å³ per atom, and is listed with 60 atoms in its primitive cell. On its own mesh of k-points, that structure's gap is 2.9 eV in r²SCAN. The Materials Project or the COD lists a sample in that space group.", "No moments survive from a start with parallel spins.", "The band gap is indirect, from the zone-boundary point k = (0.5, 0, 0.5) to a point near k = (0, 0, 0.4). The least direct gap lies at the zone-boundary point k = (0.5, 0, 0.5). Here k is in the reciprocal axes of the conventional cell."]}, "run_times": {"relaxation_and_ground_state": ["The learned potential PET-MAD, first guess at the structure, which DFT may not use (30 atoms): 19 s on 4 vCPUs (AMD EPYC).", "r²SCAN single point, 2 runs (30 atoms): 7 s (36 k-points, spin-polarised) and 8 s (96 k-points) on 16 vCPUs (AMD EPYC).", "r²SCAN single point (30 atoms, 3×3×3 k-mesh): 22 s on 4 vCPUs (Intel Xeon).", "r²SCAN relaxation (30 atoms, 36 k-points, 8 steps): 19 s on 16 vCPUs (Intel Xeon).", "r²SCAN single point with band energies, 2 runs (30 atoms, 36 k-points): 9 s (bands at 32 k-points) and 12 s (bands at 56 k-points) on 16 vCPUs (AMD EPYC).", "r²SCAN+SOC single point with band energies (30 atoms, 3×3×3 k-mesh, bands at 14 k-points): 18 s on 16 vCPUs (AMD EPYC).", "Together these used 22 vCPU-minutes."]}}